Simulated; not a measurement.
{"formula": "Fe2Ni5Rh5", "space_group": "C2/m", "property": "plasma frequency and Fermi velocity", "method": {"name": "r²SCAN", "program": "The DFT code and BoltzTraP2 26.3.1", "known_error": "In our tests on 28 metals, its plasma frequencies missed the measured ones by 13% in the median and were mostly too high, most of all in the magnets Fe and FeSn, at 1.7 and 2.6 times the measured."}, "notes": ["The sums over the Fermi surface are at 300 K, without spin–orbit coupling. The plasma frequency is Drude's, unscreened. All electrons are taken to have one mean free path λ, which isn't calculated. Correlations that make electrons heavier are left out.", "These are the figures of the magnetic order that is given, and can change much with that order.", "The remaining notes are on the crystal's structure and ground state.", "r²SCAN puts the magnetic metals Cr, Fe and Co too low in energy beside many of their compounds, so one that has been made can seem unstable, most of all where that element is among its competing phases.", "r²SCAN can give a metal moments that are too large, or that the real one lacks, and can choose the wrong order."], "caution": "Some of these results are doubtful; see the notes after them.", "structure": {"cell": {"a": 11.191, "b": 3.689, "c": 8.107, "beta": 117.08}, "sites": [["Fe", "4i", 0.3405, 0, 0.0037], ["Ni", "2a", 0, 0, 0], ["Ni", "4i", 0.0809, 0, 0.7514], ["Ni", "4i", 0.1645, 0, 0.5003], ["Rh", "2d", 0, 0.5, 0.5], ["Rh", "4i", 0.2504, 0, 0.2409], ["Rh", "4i", 0.4167, 0, 0.749]], "relaxed_in": "r²SCAN", "starting_structure": "a calculated one from the Alexandria database"}, "values": {"plasma_frequency_eV": 4.11, "rms_fermi_velocity_1e5_m_per_s": 3.23, "resistivity_times_mean_free_path_1e-16_ohm_m2": 11.5, "lowest_plasma_frequency_eV": 3.69, "highest_plasma_frequency_eV": 4.31, "resistivity_times_mean_free_path_along_best_axis_1e-16_ohm_m2": 10.1, "resistivity_times_mean_free_path_along_worst_axis_1e-16_ohm_m2": 14.2, "spin_polarisation_of_current_percent": 42}, "ground_state": {"method": "r²SCAN", "program": "dft", "energy_above_hull_meV_per_atom": 53, "magnetic_order": "ferromagnetic"}, "notes_on_the_results": {"notes": ["The plasma frequency is 4.31 eV along b, 4.29 along [10−1] and 3.69 at 19° from [101], with a root mean square of 4.11.", "The resistivity times λ is 10.1 × 10⁻¹⁶ Ω m² at 20° from a, 11.0 along b and 14.2 at 20° from the normal to the ab plane, with a harmonic mean of 11.5.", "The mean plasma frequency is 3.47 eV for the majority spin and 2.20 eV for the minority spin, which add in squares. In these sums the two spins have 0.29 and 0.48 states per eV and atom, with root-mean-square velocities of 4.41 and 2.20 × 10⁵ m/s. With one relaxation time, the current's spin polarisation is 42%, in favour of the majority spin.", "A check of the slopes at some points suggests that the interpolation makes the plasma frequency about 6% too low.", "The remaining notes are on the crystal's structure and ground state.", "The ground state leaves out spin–orbit coupling, which is strong on Rh, and can change or remove the moments, and with them the order and any gap."]}, "run_times": {"this_property": ["r²SCAN single point with band energies, 47 runs (12 atoms, 735 k-points, spin-polarised): from 39 s (bands at 252 k-points) to 2.7 min (bands at 318 k-points) on 16 vCPUs, summing to 62 min.", "BoltzTraP2, band interpolation and Boltzmann transport, 4 runs (12 atoms, 22 bands): from 14 s (396 irreducible k-points) to 60 s (2,886 irreducible k-points) on 4 vCPUs (AMD EPYC), summing to 1.8 min.", "BoltzTraP2, band interpolation and Boltzmann transport (12 atoms, 22 bands, 8,588 irreducible k-points): 2.6 min on 32 vCPUs (AMD EPYC).", "Together these used 18 vCPU-hours."]}}